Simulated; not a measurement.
{"material": "amorphous SiO₂/largely crystalline HfO₂ with an oxide layer of 75% In and 25% V", "family": "dipole layers between amorphous silica and largely crystalline hafnia", "design": {"dopant": "In", "codopant": "V", "share": 25}, "added_cations_1e14_per_cm2": {"In": 5.44, "V": 1.81}, "method": "Learned potentials made this structure. NEP89 quenched the two films, and PET-MAD relaxed them, and then, with every mass set to 25 u, melted the middle of the stack at 5000 K, held it at 3200 K for 4.5 ps, cooled it to 1400 K in 9 ps and then to 100 K, and relaxed it. r²SCAN at 500 eV (PAW, Γ point, dipole correction) then relaxed it for up to 12 steps, towards 0.12 eV/Å. Atoms tagged 0 stayed where the potentials put them, and those tagged 2 moved as one body. The undoped stacks' and crystalline oxides' values were calculated beforehand in the DFT code, with the same PAW files. A threshold shift is the vacuum step of a blank, which is the same stack with a layer of HfO₂, less this stack's.", "check_against_measurements": "This method missed its check: for six elements, differences between mean shifts were 0.32 V off, where 0.25 was allowed and predicting no change gives 0.44. That supports a large change's direction, and not its size. The other quantities are unchecked. No measured shift was compared for In. No measured shift was compared for V.", "limits": "There is no silicon channel, gate metal or fixed charge, and the layer was put at the interface by hand. The potentials have no explicit long-range electrostatics. PET-MAD's energies favour large dipoles more than r²SCAN's do, so it probably exaggerates differences between layers. The slab's free faces can set its gap. The melt's height is fixed by an assumed volume for each oxide, which the added thickness mostly repeats.", "note": "This is one small glass. Its step scatters from glass to glass by 0.6 to 1.2 V, depending on the layer, so only the mean of many is a prediction. A state's shares are as the DFT code divides it among the atoms, and another division would give other shares.", "zero_of_the_shifts": "The blank only adds HfO₂ to HfO₂, which should shift nothing, yet its vacuum step lies 0.26 ± 0.05 V from that of the stack with no layer, for an unknown cause. So the zero of these shifts is unsure by about that much, and those from the blank were mostly more negative than the measured ones. This layer's mean shift is negative from the blank and positive from the stack with no layer, so the calculation doesn't show which way it moves a threshold.", "threshold_shift_of_all_cells_V": {"mean": -0.093, "standard_error": 0.066, "cells": 123, "mean_from_the_stack_with_no_layer": 0.174}, "r2SCAN": {"vacuum_step_hafnia_less_silica_eV": -1.654, "slab_gap_eV": 2.973, "highest_filled_state_shares": {"O": 0.95, "Si": 0.0, "Hf": 0.04, "V": 0.0, "In": 0.01}, "lowest_empty_state_shares": {"O": 0.29, "Si": 0.01, "Hf": 0.0, "V": 0.68, "In": 0.02}, "threshold_shift_V": -0.269, "largest_force_left_eV_per_angstrom": 0.067, "dopants": {"In": {"effective_coordination_number": 5.54, "oxygen_bond_angstrom": 2.164, "share_of_its_oxygens_on_Si": 0.29, "share_of_its_oxygens_on_Hf": 0.62}, "V": {"effective_coordination_number": 3.6, "oxygen_bond_angstrom": 1.692, "share_of_its_oxygens_on_Si": 0.5, "share_of_its_oxygens_on_Hf": 0.12}}, "Si_O_Si_bridges": 40, "oxygens_on_one_Si": 16, "O_O_bonds": 0}, "structure_from_the_learned_potentials": {"cell_angstrom": [10.5, 10.5, 29.0], "elements": "O O O O O Si O Si O O O O Si O Si O Si O Si O O O O Si O Si Si Si O Si O O O Si O Si Si O Si Si O O Si O O Si O Si O O O O O O O Si Si O O O O Si O O O O O O Si O O Si O O O O Hf O Hf Hf Hf Hf O O O O O O O Hf O O O O O O Hf O Hf Hf O O O O O O Hf O O O O Hf O Hf O O O Hf O Hf O O O O Hf O O O O O Hf Hf Hf O O Hf Hf O O Hf O Hf Hf Hf O O V O In O O V In O O O O In O O In O O In In O", "tags": "1110100010101001100111111110100100011111110100100011001110100000010000101121112222212122212111212212111121221121212122222211221222121111121121121111111111111111111111", "positions_angstrom": [[5.461, 0.74, 10.628], [2.181, 7.808, 9.929], [5.214, 7.017, 10.219], [7.817, 4.798, 7.991], [6.472, 3.197, 10.821], [1.522, 1.25, 6.241], [5.402, 3.393, 7.734], [4.64, 0.647, 6.372], [9.128, 10.293, 16.277], [2.52, 8.545, 5.421], [4.192, 4.626, 9.801], [1.077, 5.396, 6.721], [4.983, 10.382, 9.336], [9.558, 6.74, 7.952], [8.636, 4.002, 6.835], [9.643, 1.001, 9.554], [1.903, 6.796, 11.167], [3.071, 0.876, 6.127], [10.462, 2.067, 8.594], [1.203, 7.38, 12.554], [8.008, 9.796, 13.777], [7.697, 7.005, 9.58], [2.15, 10.409, 16.429], [5.403, 5.469, 13.734], [9.282, 9.647, 11.446], [8.267, 8.834, 12.447], [7.963, 0.193, 15.181], [1.106, 8.886, 6.138], [5.573, 5.241, 12.132], [4.436, 5.568, 5.739], [0.708, 10.421, 5.678], [0.553, 3.082, 9.761], [4.964, 9.688, 5.738], [10.241, 6.297, 6.533], [1.336, 2.779, 5.635], [2.547, 9.674, 15.078], [4.602, 5.727, 10.941], [1.54, 10.196, 13.898], [1.323, 1.241, 13.399], [9.574, 0.708, 11.172], [1.125, 5.532, 10.57], [9.218, 4.939, 10.076], [2.011, 4.146, 6.267], [8.78, 7.37, 12.794], [1.316, 8.785, 7.765], [4.153, 4.334, 8.219], [10.247, 4.016, 12.242], [5.995, 3.208, 6.21], [0.04, 7.7, 5.755], [4.352, 5.691, 7.36], [5.279, 7.014, 14.145], [8.313, 1.561, 11.872], [7.597, 3.036, 6.104], [9.241, 5.176, 5.866], [3.393, 9.987, 9.488], [0.064, 4.323, 10.709], [6.528, 7.947, 10.154], [9.753, 3.099, 7.576], [6.886, 8.639, 11.588], [5.626, 4.54, 5.345], [3.855, 8.33, 7.659], [4.02, 8.399, 6.03], [4.667, 7.1, 5.294], [5.421, 1.825, 5.606], [1.115, 1.322, 7.786], [6.071, 9.18, 9.201], [2.792, 3.655, 7.621], [5.012, 0.698, 7.956], [2.661, 8.774, 8.682], [3.067, 4.83, 5.225], [3.293, 6.217, 11.737], [8.626, 5.834, 8.921], [9.23, 2.683, 19.826], [2.454, 3.034, 19.14], [2.225, 1.914, 23.773], [5.514, 8.282, 19.737], [4.006, 9.712, 19.658], [7.515, 7.611, 15.78], [7.475, 8.312, 23.346], [2.223, 5.726, 22.251], [0.475, 8.313, 23.349], [0.475, 3.062, 23.348], [7.475, 6.839, 21.958], [5.502, 2.548, 16.212], [0.474, 9.564, 21.764], [4.044, 0.645, 18.148], [0.475, 1.59, 21.959], [5.726, 7.167, 23.772], [0.475, 4.314, 21.766], [5.942, 6.783, 18.359], [9.223, 9.606, 23.72], [0.433, 2.15, 14.434], [2.654, 2.7, 16.098], [0.531, 0.323, 18.332], [9.224, 1.914, 23.772], [9.238, 10.286, 20.018], [3.975, 8.312, 23.35], [7.474, 1.589, 21.958], [4.144, 2.588, 14.593], [5.724, 5.726, 22.25], [4.248, 4.494, 14.31], [1.516, 5.454, 14.608], [3.951, 5.744, 18.224], [6.515, 10.365, 15.836], [2.224, 7.165, 23.775], [5.535, 3.021, 19.246], [5.724, 0.476, 22.248], [9.224, 7.165, 23.774], [5.723, 0.308, 20.152], [2.535, 8.318, 19.38], [3.972, 4.312, 21.767], [0.712, 9.412, 19.652], [7.474, 9.563, 21.763], [2.064, 6.589, 18.378], [3.973, 9.562, 21.765], [7.745, 2.723, 17.822], [2.222, 9.607, 23.723], [2.224, 0.477, 22.249], [0.475, 6.84, 21.959], [9.225, 0.477, 22.247], [5.724, 1.916, 23.773], [5.724, 4.358, 23.725], [0.285, 7.94, 18.283], [5.846, 5.485, 20.091], [7.474, 3.061, 23.349], [3.975, 1.59, 21.96], [2.132, 5.559, 20.087], [3.974, 6.838, 21.962], [7.472, 4.313, 21.765], [2.222, 4.356, 23.726], [5.85, 1.538, 17.918], [9.225, 5.726, 22.25], [7.278, 9.433, 19.721], [7.417, 0.302, 18.285], [9.24, 4.379, 15.139], [2.112, 1.502, 17.644], [3.975, 4.256, 19.634], [9.224, 4.355, 23.722], [2.266, 0.221, 20.177], [9.25, 1.323, 18.352], [5.725, 9.607, 23.722], [7.6, 4.158, 19.51], [5.618, 8.565, 15.385], [3.975, 3.061, 23.35], [2.29, 8.017, 15.228], [8.053, 1.812, 14.894], [6.41, 1.858, 11.634], [0.395, 1.142, 12.027], [8.444, 6.286, 14.447], [7.091, 5.195, 17.763], [5.645, 2.139, 13.146], [1.179, 7.033, 14.304], [7.341, 3.723, 16.049], [4.947, 7.984, 17.092], [0.214, 2.581, 17.5], [4.109, 9.804, 14.748], [7.746, 7.909, 18.525], [0.757, 3.853, 15.882], [0.905, 5.187, 17.619], [6.825, 4.9, 14.371], [9.204, 2.849, 13.495], [10.226, 7.331, 15.195], [2.774, 1.92, 13.296], [0.409, 4.044, 19.49], [9.171, 8.265, 16.935], [9.157, 5.319, 20.037]]}, "structure_after_r2SCAN": {"cell_angstrom": [10.5, 10.5, 29.0], "elements": "O O O O O Si O Si O O O O Si O Si O Si O Si O O O O Si O Si Si Si O Si O O O Si O Si Si O Si Si O O Si O O Si O Si O O O O O O O Si Si O O O O Si O O O O O O Si O O Si O O O O Hf O Hf Hf Hf Hf O O O O O O O Hf O O O O O O Hf O Hf Hf O O O O O O Hf O O O O Hf O Hf O O O Hf O Hf O O O O Hf O O O O O Hf Hf Hf O O Hf Hf O O Hf O Hf Hf Hf O O V O In O O V In O O O O In O O In O O In In O", "tags": "1110100010101001100111111110100100011111110100100011001110100000010000101121112222212122212111212212111121221121212122222211221222121111121121121111111111111111111111", "positions_angstrom": [[5.525, 0.656, 10.587], [2.242, 7.755, 9.889], [5.19, 6.948, 10.156], [7.817, 4.798, 7.991], [6.718, 3.058, 10.597], [1.522, 1.25, 6.241], [5.402, 3.393, 7.734], [4.64, 0.647, 6.372], [9.417, 9.942, 15.98], [2.52, 8.545, 5.421], [4.172, 4.548, 9.797], [1.077, 5.396, 6.721], [4.975, 10.342, 9.301], [9.558, 6.74, 7.952], [8.636, 4.002, 6.835], [9.646, 0.893, 9.405], [1.982, 6.674, 11.046], [3.071, 0.876, 6.127], [10.462, 2.067, 8.594], [1.183, 7.179, 12.388], [8.165, 9.489, 13.597], [7.676, 6.981, 9.542], [2.496, 10.116, 15.944], [5.621, 5.184, 13.565], [9.359, 9.419, 11.219], [8.363, 8.593, 12.232], [8.213, -0.103, 14.961], [1.106, 8.886, 6.138], [5.684, 5.057, 11.952], [4.436, 5.568, 5.739], [0.708, 10.421, 5.678], [0.525, 3.007, 9.793], [4.964, 9.688, 5.738], [10.241, 6.297, 6.533], [1.336, 2.779, 5.635], [2.88, 9.341, 14.619], [4.642, 5.642, 10.894], [1.875, 9.879, 13.447], [1.59, 0.942, 13.063], [9.688, 0.478, 10.98], [1.26, 5.411, 10.388], [9.268, 4.97, 10.074], [2.011, 4.146, 6.267], [8.852, 7.111, 12.503], [1.316, 8.785, 7.765], [4.153, 4.334, 8.219], [10.329, 4.04, 12.204], [5.995, 3.208, 6.21], [0.04, 7.7, 5.755], [4.352, 5.691, 7.36], [5.5, 6.715, 13.992], [8.48, 1.351, 11.728], [7.597, 3.036, 6.104], [9.241, 5.176, 5.866], [3.383, 9.984, 9.498], [0.112, 4.314, 10.656], [6.485, 7.892, 10.084], [9.753, 3.099, 7.576], [6.896, 8.541, 11.518], [5.626, 4.54, 5.345], [3.855, 8.33, 7.659], [4.02, 8.399, 6.03], [4.667, 7.1, 5.294], [5.421, 1.825, 5.606], [1.115, 1.322, 7.786], [6.033, 9.121, 9.138], [2.792, 3.655, 7.621], [5.012, 0.698, 7.956], [2.661, 8.774, 8.682], [3.067, 4.83, 5.225], [3.35, 6.138, 11.718], [8.626, 5.834, 8.921], [9.542, 2.166, 19.487], [2.816, 2.539, 18.801], [2.588, 1.356, 23.364], [5.894, 7.73, 19.434], [4.376, 9.155, 19.214], [7.767, 7.273, 15.476], [7.838, 7.753, 22.937], [2.586, 5.167, 21.842], [0.837, 7.754, 22.94], [0.838, 2.503, 22.939], [7.838, 6.28, 21.549], [5.739, 2.184, 15.908], [0.837, 9.005, 21.355], [4.38, 0.148, 17.743], [0.838, 1.032, 21.55], [6.088, 6.608, 23.363], [0.838, 3.755, 21.357], [6.259, 6.312, 17.997], [9.585, 9.047, 23.31], [0.685, 1.799, 14.132], [2.908, 2.377, 15.832], [0.888, -0.167, 17.935], [9.586, 1.356, 23.363], [9.61, 9.759, 19.628], [4.338, 7.753, 22.94], [7.836, 1.03, 21.549], [4.349, 2.338, 14.362], [6.087, 5.167, 21.841], [4.456, 4.249, 14.165], [1.777, 5.104, 14.323], [4.324, 5.253, 17.8], [6.768, 10.116, 15.672], [2.587, 6.606, 23.366], [5.884, 2.504, 18.866], [6.086, -0.082, 21.839], [9.587, 6.606, 23.365], [6.052, -0.236, 19.745], [2.878, 7.791, 18.999], [4.335, 3.753, 21.358], [1.073, 8.91, 19.251], [7.837, 9.004, 21.353], [2.44, 6.091, 17.991], [4.335, 9.003, 21.356], [8.079, 2.225, 17.448], [2.585, 9.048, 23.314], [2.586, -0.082, 21.84], [0.838, 6.281, 21.55], [9.587, -0.082, 21.838], [6.087, 1.357, 23.364], [6.086, 3.799, 23.316], [0.642, 7.479, 17.87], [6.192, 4.972, 19.695], [7.837, 2.502, 22.94], [4.337, 1.031, 21.55], [2.519, 5.056, 19.688], [4.337, 6.279, 21.553], [7.835, 3.754, 21.356], [2.584, 3.798, 23.316], [6.192, 1.008, 17.509], [9.587, 5.167, 21.84], [7.636, 8.909, 19.349], [7.774, -0.186, 17.976], [9.483, 4.038, 14.925], [2.448, 1.046, 17.321], [4.354, 3.75, 19.234], [9.587, 3.796, 23.313], [2.649, -0.311, 19.755], [9.592, 0.827, 17.999], [6.088, 9.048, 23.313], [7.942, 3.634, 19.133], [5.914, 8.266, 15.15], [4.337, 2.502, 22.941], [2.567, 7.707, 14.86], [8.313, 1.49, 14.643], [6.611, 1.741, 11.446], [0.572, 0.885, 11.744], [8.703, 5.919, 14.114], [7.413, 4.728, 17.407], [5.914, 2.064, 12.96], [1.411, 6.684, 14.062], [7.573, 3.342, 15.748], [5.234, 7.714, 16.88], [0.543, 2.139, 17.206], [4.45, 9.428, 14.317], [8.102, 7.387, 18.174], [1.012, 3.464, 15.595], [1.203, 4.737, 17.294], [7.062, 4.585, 14.095], [9.457, 2.573, 13.275], [10.457, 6.935, 14.935], [3.018, 1.676, 12.993], [0.743, 3.538, 19.11], [9.47, 7.875, 16.614], [9.5, 4.805, 19.641]]}, "run_times": ["melt and quench of 2 cells with the learned potential PET-MAD, 64 runs (166 atoms): 2,128 to 5,548 s each on 4 vCPUs (AMD EPYC, Intel Xeon).", "r²SCAN relaxation, 127 runs (166 atoms): 118 to 1,987 s each on 16 vCPUs (AMD EPYC, Intel Xeon).", "HSE06 single point, 4 runs (166 atoms): 522 to 996 s each on 16 vCPUs (AMD EPYC, Intel Xeon)."]}